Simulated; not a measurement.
{"formula": "La2Pt3Al4Ge", "space_group": "P-4m2", "property": "Bader charges", "method": {"name": "r²SCAN, with Bader's analysis of the density", "program": "our DFT code", "known_error": "In our tests on over 100 crystals, our DFT code's and VASP's mean charges of an element differed by 0.01 e in the median, and by about 0.3 e at most, in perchlorates, where our DFT code's match a calculation with all the electrons."}, "notes": ["Sites are numbered by element in the order of the structure's list, and are given only where an element's atoms differ by 0.05 e or more.", "A Bader charge is not an oxidation state: in a salt it's usually smaller, and in an alloy it also counts how the atoms share the space.", "Our own script averages the atoms' charges, and gives any maximum of the density on a bond between two like atoms of a non-metal or metalloid to those atoms.", "Electrons between the atoms, as in an electride, count as an atom's unless the density has a maximum there.", "The values leave out spin–orbit coupling."], "values": {"mean_charges_e": {"La": 1.59, "Pt": -2.94, "Al": 1.73, "Ge": -1.29}, "charges_of_unlike_sites_e": {"Pt1": -2.3, "Pt2": -3.26, "Al1": 1.77, "Al2": 1.76, "Al3": 1.7}, "mean_basin_volumes_Å3": {"La": 21.4, "Pt": 32.9, "Al": 7.9, "Ge": 24.2}}, "structure": {"cell": {"a": 4.384, "c": 10.26}, "sites": [["La", "2g", 0, 0.5, 0.2475], ["Pt", "1a", 0, 0, 0], ["Pt", "2g", 0, 0.5, 0.6264], ["Al", "1c", 0.5, 0.5, 0.5], ["Al", "1d", 0, 0, 0.5], ["Al", "2g", 0, 0.5, 0.8661], ["Ge", "1b", 0.5, 0.5, 0]], "relaxed_in": "r²SCAN", "starting_structure": "a calculated one from the Alexandria database"}, "ground_state": {"method": "r²SCAN", "program": "our DFT code", "energy_above_hull_meV_per_atom": 66, "magnetic_order": "none"}, "run_times": {"this_property": ["Our DFT code, r²SCAN single point with Bader charges (10 atoms, 432 k-points): 41 s on 4 vCPUs (Intel Xeon)."]}}